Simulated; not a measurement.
{"formula": "LiY(CN2)2", "space_group": "Pbcn", "property": "Seebeck coefficient against doping and temperature", "of": {"carriers": "electrons"}, "method": {"name": "Boltzmann equation at a constant relaxation time, on HSE06's bands with spin–orbit coupling, as our own script fitted them to its levels and r²SCAN's", "program": "The DFT code and BoltzTraP2 26.3.1", "known_error": "In our only tests with gaps over 1 eV in r²SCAN, on three oxides and TiCoSb, whose gaps reach 2.2 eV, it fell short of all 14 measured coefficients, typically by a third. Our checks add no k-points between the lines that a note describes, so a value can occasionally be off by several times what they show, above all where many bands cross near an edge, as in a supercell."}, "notes": ["Each mass is that of one parabolic band with as many electrons and the same conductivity or Seebeck coefficient.", "The values without an axis are for grains of all orientations side by side.", "While one sign of carrier conducts, the coefficient depends on how the relaxation time changes with energy, and not on its length. The second set of values has scattering in proportion to the density of states, which in doped crystals missed measurements by more, nearly always falling short, and sometimes had the wrong sign.", "Doping only moves the Fermi level in the static crystal's bands, which is crude at 10²¹ per cm³. Phonon drag and polarons are left out, and whether the crystal can be so doped or so heated isn't calculated.", "The remaining notes are on the crystal's structure and ground state.", "The gap in r²SCAN is typically 20 to 30% too narrow, by our tests."], "caution": "Some of these results are doubtful; see the notes after them.", "values": {"net_doping_per_cm3": [1e+18, 1e+19, 1e+20, 1e+21], "seebeck_coefficient_microvolt_per_K": {"300 K": [-645, -448, -259, -115], "600 K": [-758, -559, -363, -180], "900 K": [-802, -604, -406, -212]}, "seebeck_coefficient_with_scattering_by_density_of_states_microvolt_per_K": {"300 K": [-553, -356, -171, -47], "600 K": [-676, -478, -284, -124], "900 K": [-746, -548, -352, -173]}, "seebeck_coefficient_by_axis_microvolt_per_K": {"a": {"300 K": [-663, -466, -280, -139], "600 K": [-780, -582, -385, -196], "900 K": [-815, -617, -418, -221]}, "b": {"300 K": [-636, -439, -250, -101], "600 K": [-740, -542, -346, -162], "900 K": [-786, -587, -390, -196]}, "c": {"300 K": [-629, -432, -241, -82], "600 K": [-733, -535, -339, -162], "900 K": [-793, -594, -397, -210]}}, "conductivity_over_relaxation_time_1e18_per_ohm_m_s": {"300 K": [0.018, 0.18, 1.7, 15], "600 K": [0.014, 0.14, 1.4, 13], "900 K": [0.012, 0.12, 1.2, 12]}, "conductivity_over_relaxation_time_by_axis_1e18_per_ohm_m_s": {"a": {"300 K": [0.021, 0.21, 2.1, 21], "600 K": [0.021, 0.21, 2.1, 20], "900 K": [0.019, 0.19, 1.9, 19]}, "b": {"300 K": [0.018, 0.17, 1.7, 13], "600 K": [0.013, 0.13, 1.3, 11], "900 K": [0.01, 0.1, 1.0, 9.1]}, "c": {"300 K": [0.014, 0.14, 1.4, 9.7], "600 K": [0.0097, 0.097, 0.95, 7.8], "900 K": [0.0077, 0.077, 0.76, 6.9]}}, "fermi_level_above_the_conduction_band_bottom_eV": {"300 K": [-0.12, -0.06, 0.0, 0.1], "600 K": [-0.32, -0.2, -0.08, 0.06], "900 K": [-0.53, -0.36, -0.18, 0.02]}, "conductivity_mass_in_electron_masses": {"300 K": [1.6, 1.6, 1.6, 1.9], "600 K": [2.0, 2.0, 2.0, 2.2], "900 K": [2.3, 2.3, 2.3, 2.4]}, "seebeck_mass_in_electron_masses": {"300 K": [3.2, 3.3, 3.4, 4.3], "600 K": [3.9, 3.9, 3.9, 4.0], "900 K": [3.6, 3.6, 3.6, 3.6]}, "highest_power_factor_over_relaxation_time_1e10_W_per_m_K2_s": {"300 K": 19, "600 K": 42, "900 K": 52}, "doping_at_that_power_factor_per_cm3": {"300 K": 1e+21, "600 K": 1e+21, "900 K": 1e+21}, "seebeck_coefficient_at_that_power_factor_microvolt_per_K": {"300 K": -115, "600 K": -180, "900 K": -212}, "gap_of_these_bands_eV": 4.84}, "structure": {"cell": {"a": 9.826, "b": 7.037, "c": 6.069}, "sites": [["Li", "4c", 0, 0.0999, 0.25], ["Y", "4c", 0, 0.6398, 0.25], ["C", "8d", 0.2465, 0.1105, 0.5788], ["N", "8d", 0.1281, 0.3967, 0.0726], ["N", "8d", 0.1229, 0.1169, 0.5846]], "relaxed_in": "r²SCAN", "starting_structure": "a calculated one from the Materials Project"}, "ground_state": {"method": "r²SCAN", "program": "dft", "energy_above_hull_meV_per_atom": 15, "magnetic_order": "none"}, "notes_on_the_results": {"notes": ["The bands are r²SCAN's, corrected by a fit to HSE06's own levels at 36 k-points. Near the edges the fit misses a point that is left out of it by about 2 meV, on average.", "The bands have a gap of 4.84 eV, against a gap of 4.03 eV in r²SCAN with spin–orbit coupling.", "Within 0.3 eV of their bottom, the conduction bands have minima at the zone-boundary point k = (0, 0, 0.5) (one valley, shared by 2 bands), at Γ (one valley, 0.04 eV higher), at the zone-boundary point k = (0.5, 0.5, 0) (one valley, shared by 2 bands, 0.12 eV higher), at Γ (one valley, 0.17 eV higher) and further off at other points. Here k is in the reciprocal axes of the conventional cell. Valleys with a barrier of under 15 meV between them count as one. Where two bands cross, the interpolation can make the crossing look like a valley.", "The sums count the calculated bands' states within 1.2 eV of the band edges, with BoltzTraP2's limit on the Fermi function's argument (fd._FD_XMAX) set to 60. For the second set, our script finds the mean squared velocity at each energy in bins of 0.005 meV, on up to eight randomly shifted k-meshes.", "BoltzTraP2 interpolated the bands from 551 k-points that symmetry leaves distinct, and misses further points near the edges by about 2 meV. The crystal's lattice planes lie up to 9.8 Å apart, so each k-point near a band edge was put on a line of 12 across the zone, at right angles to those planes. As a check, the sums were repeated with lines of half as many, and with a Fourier series that is smoother from one line to the next, each time with other random shifts. That changes the given tables of Seebeck coefficients and conductivities by 5% or less, with a coefficient's size taken as at least 86 μV/K and at most 500.", "The highest power factor is sought among the dopings of 10¹⁷ to 10²¹ per cm³ that give the coefficient the carriers' own sign, and leave the Fermi level within 0.5 eV of the gap. At 300, 600 and 900 K it is still rising at one of those limits.", "The remaining notes are on the crystal's structure and ground state.", "An estimate puts this formula's other structure higher. It rests on a stored DFT result in the DFT code's r²SCAN+rVV10, shifted by a fit to the scale of the DFT code's r²SCAN. Only the shift depends on a structure that a learned potential relaxed."]}, "run_times": {"this_property": ["r²SCAN+SOC single point with band energies, 6 runs (32 atoms, 24 k-points): from 15 s (bands at 6 k-points) to 67 s (bands at 65 k-points) on 16 vCPUs, summing to 4.0 min.", "Gaussian-process model of a hybrid's correction to the bands, 3 runs: 2 s each on 4 vCPUs (AMD EPYC), summing to 6 s.", "HSE06+SOC single point with band energies, 3 runs (32 atoms, 12 k-points, light settings): from 96 s to 2.2 min (both of those: bands at 9 k-points) on 32 vCPUs, summing to 5.4 min.", "r²SCAN+SOC single point with band energies, 5 runs (32 atoms, 24 k-points): from 69 s to 91 s (both of those: bands at 70 k-points) on 16 vCPUs (Intel Xeon), summing to 6.6 min.", "BoltzTraP2, band interpolation and Boltzmann transport, 3 runs (32 atoms, 21 bands): from 14 s (551 irreducible k-points) to 17 s (458 irreducible k-points) on 4 vCPUs (AMD EPYC), summing to 45 s.", "BoltzTraP2, band interpolation and search for valleys (32 atoms, 21 bands, 209 irreducible k-points): 3 s on 4 vCPUs (AMD EPYC).", "Together these used 5.8 vCPU-hours."]}}